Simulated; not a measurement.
{"formula": "Y2CoRu3Si4", "space_group": "P-4m2", "property": "plasma frequency and Fermi velocity", "method": {"name": "r²SCAN", "program": "The DFT code and BoltzTraP2 26.3.1", "known_error": "In our tests on 28 metals, its plasma frequencies missed the measured ones by 13% in the median and were mostly too high, most of all in the magnets Fe and FeSn, at 1.7 and 2.6 times the measured."}, "notes": ["BoltzTraP2 interpolated the bands from 135 irreducible k-points. The sums over the Fermi surface are at 300 K, without spin–orbit coupling. The plasma frequency is Drude's, unscreened. All electrons are taken to have one mean free path λ, which isn't calculated. Correlations that make electrons heavier are left out.", "The remaining notes are on the crystal's structure and ground state.", "r²SCAN puts the magnetic metals Cr, Fe and Co too low in energy beside many of their compounds, so one that has been made can seem unstable, most of all where that element is among its competing phases."], "structure": {"cell": {"a": 4.081, "c": 9.644}, "sites": [["Y", "2g", 0, 0.5, 0.2485], ["Co", "1a", 0, 0, 0], ["Ru", "1b", 0.5, 0.5, 0], ["Ru", "1c", 0.5, 0.5, 0.5], ["Ru", "1d", 0, 0, 0.5], ["Si", "2g", 0, 0.5, 0.6208], ["Si", "2g", 0, 0.5, 0.8822]], "relaxed_in": "r²SCAN", "starting_structure": "a calculated one, made by putting other elements into a structure from the Materials Project or the Crystallography Open Database and relaxing it with the learned potential PET-OMat"}, "values": {"plasma_frequency_eV": 4.3, "rms_fermi_velocity_1e5_m_per_s": 5.05, "resistivity_times_mean_free_path_1e-16_ohm_m2": 14.4, "lowest_plasma_frequency_eV": 3.93, "highest_plasma_frequency_eV": 4.96, "resistivity_times_mean_free_path_along_best_axis_1e-16_ohm_m2": 12.4, "resistivity_times_mean_free_path_along_worst_axis_1e-16_ohm_m2": 15.7}, "ground_state": {"method": "r²SCAN", "program": "dft", "energy_above_hull_meV_per_atom": 14, "magnetic_order": "none"}, "notes_on_the_results": {"notes": ["The plasma frequency is 3.93 eV in the ab plane and 4.96 along c, with a root mean square of 4.30. On their own k-mesh, these sums have 0.45 states per eV and atom at the Fermi level.", "The resistivity times λ is 15.7 × 10⁻¹⁶ Ω m² in the ab plane and 12.4 along c, with a harmonic mean of 14.4."]}, "run_times": {"this_property": ["r²SCAN single point with band energies (10 atoms, 294 k-points, bands at 56 k-points): 20 s on 4 vCPUs (AMD EPYC).", "r²SCAN single point with band energies, 2 runs (10 atoms, 294 k-points): 10 s (bands at 135 k-points) and 21 s (bands at 320 k-points) on 16 vCPUs (AMD EPYC).", "BoltzTraP2, band interpolation and Boltzmann transport, 2 runs (10 atoms): 6 s (7 bands, 56 irreducible k-points) and 7 s (9 bands, 135 irreducible k-points) on 4 vCPUs (AMD EPYC).", "Together these used 10 vCPU-minutes."]}}